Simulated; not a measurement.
{"material": "P6₃/mmc NiSb(0001) on Im-3m W(111)", "family": "joints between two conductors", "design": {"substrate": "W", "film": "NiSb", "fit": 1}, "method": "One abrupt interface between two stoichiometric slabs in vacuum, at 0 K, with the film strained to the substrate. Indices are on the axes of each space group's standard setting. Each crystal was relaxed beforehand in r²SCAN+rVV10 in VASP. The learned potential PET-MAD ranked its faces and endings, and with D3 chose the arrangement, and but for magnetic metals and some other magnets set the film's thinning and inner displacements and each slab's far face, which DFT holds as they are. r²SCAN+rVV10 in our DFT code (PAW, 480 eV, dipole correction) relaxed up to 6 Å on each side of the interface, and the same atoms of each slab alone, for up to three pairs of endings. The values are those of the pair with the highest work of separation less the cost of its two cuts, which is the potential's less what the bare slabs gain in DFT. That pair's bare film is then compared, by its shape, with a table, made once beforehand, of the substrates that this library's calculations relaxed for the same cut of its face. Here the most like of them lies clearly above the lowest in a cell that tiles this one, of those with no more paired anions. So the film is also started from that lowest slab, strained to fit, and relaxed and run in the same way as the search's. It ends 0.67 J/m² lower, so the work of separation, the film's bare levels and the contact potential are that film's.", "check_against_measurements": {"summary": "The works were compared with published values for 30 pairs. The 6 pairs of solid elements, whose values rest on estimated surface energies, were 0.27 J/m² off (root mean square), but the 24 of a metal on a carbide, nitride or boride, mostly measured as liquid drops and then raised by 28% (the median by which the solid metals' calculated surface energies exceed their liquids' measured surface tensions), were 1.3 J/m² too high on average, and their differences hardly beat predicting none (1.15 against 1.26 J/m²). The work functions of 41 faces, nearly all of elements, were 0.31 eV off, and 0.11 eV too low on average. Works between other compounds, and the distance, are unchecked. About a fifth of the library was added after this comparison: most of its magnets, ordered alloys and semimetals, every crystal of over 24 atoms, and those with Pr, Nd or a noble gas.", "properties": {"work of separation": {"bar": "missed, with an error in a change of 1.18 J/m², against a bar of 0.45 and 1.44 for predicting no change", "least_change_taken_as_resolved": "1.45 J/m²"}, "contact potential": {"bar": "missed, with an error in a change of 0.41 eV, against a bar of 0.30 and 0.82 for predicting no change", "least_change_taken_as_resolved": "0.45 eV"}}}, "warnings": ["Nothing tests how far the two crystals would react in time, or whether this interface could be grown. Other faces, endings or oxygen contents can give very different values."], "caution": "Some of these results are doubtful; see the notes after them.", "substrate": {"formula": "W", "space_group": "Im-3m", "lattice_lengths_A": [3.159, 3.159, 3.159], "face": "(111)", "cells_in_the_ending": 1, "outer_planes_before_relaxing": "W, W at 0.9 Å, W at 1.8 Å, W at 2.7 Å", "bare_work_function_eV": 4.26}, "film": {"formula": "NiSb", "space_group": "P6_3/mmc", "lattice_lengths_A": [3.915, 3.915, 5.102], "face": "(0001)", "cells_in_the_ending": 1, "outer_planes_before_relaxing": "Ni, Sb at 1.3 Å, Ni at 2.6 Å", "on_the_relaxed_bare_face": "each element's outermost atom lies at a depth of 0.0 Å for Ni and 0.5 Å for Sb", "note": "The lattice lengths are the unstrained crystal's, and the bare levels the strained film's.", "bare_work_function_eV": 4.51}, "fit": "4 cells of NiSb(0001) on 3 of W(111), with [2-1-10] along [1-21], in 51.8 Å² and 79 atoms; the film is strained by −1.2% and −1.2% in the plane and +1.4% along its normal", "values": {"work_of_separation_J_per_m2": 3.95, "shortest_distance_across_A": 2.37, "contact_potential_eV": 0.25}, "standard_errors": {}, "definitions": {"work_of_separation_J_per_m2": "The energy to part the interface into two relaxed slabs, with the film still strained.", "shortest_distance_across_A": "The shortest distance between an atom of the substrate and one of the film.", "contact_potential_eV": "The film's work function less the substrate's, on the bare faces that join."}, "search": ["the learned potential PET-MAD, with D3's dispersion, relaxed 32 placings of 2 pairs of endings, and has a work of separation of 4.92 J/m² for this one, against its own bare slabs", "NiSb ends, before relaxing and in one cell of its face, in Ni, Sb at 1.3 Å, Ni at 2.6 Å"], "other_endings": [], "bonding": "shortest distance across 2.37 Å (Ni–W, the film's atom first); contacts within 1.17 times their covalent radii and 0.7 Å of both atoms' shortest: Ni–W 42.4 per nm² at 2.37–3.03 Å, Sb–W 9.6 per nm² at 2.85–3.31 Å", "structure": {"cell_A": [[0.0, 7.738, 0.0], [-6.701, -3.869, 0.0], [0.0, 0.0, 38.4]], "symbols": "W W W W W W W W W W W W W W W W W W W W W W W W W W W W W W W W W W W W W W W Sb Ni Sb Ni Sb Ni Sb Ni Sb Ni Sb Ni Sb Ni Sb Ni Sb Ni Sb Ni Sb Ni Sb Ni Sb Ni Sb Ni Sb Ni Sb Ni Sb Ni Sb Ni Sb Ni Sb Ni", "substrate_atoms": 39, "positions_from_the_learned_potential_A": [[-4.46, -0.0, 7.51], [-2.23, 1.29, 8.24], [-4.46, 2.57, 9.03], [-6.7, 3.87, 10.0], [-2.23, 1.29, 10.91], [-4.47, 2.58, 11.82], [-4.47, -0.0, 12.75], [-2.24, 1.29, 13.66], [-4.47, 2.58, 14.58], [-4.46, 0.0, 15.5], [-2.25, 1.29, 16.37], [-4.47, 2.58, 17.35], [-4.5, -0.05, 18.15], [-6.7, 3.87, 7.51], [-4.46, 5.15, 8.24], [-6.7, -1.3, 9.03], [-2.23, 3.87, 10.0], [-4.46, 5.16, 10.91], [-6.7, -1.29, 11.82], [0.0, 0.0, 12.75], [-4.46, 5.16, 13.66], [-0.0, 2.58, 14.53], [-0.01, -0.0, 15.5], [-4.46, 5.16, 16.37], [-0.0, 2.58, 17.21], [-0.03, 0.06, 18.15], [-2.23, 3.87, 7.51], [-6.69, 1.29, 8.24], [-2.23, 6.44, 9.03], [-4.46, -0.0, 10.0], [-6.7, 1.29, 10.91], [-2.23, 6.45, 11.82], [-2.23, 3.87, 12.75], [-0.0, 5.16, 13.66], [-2.23, -1.29, 14.58], [-2.24, 3.88, 15.5], [-0.0, 5.17, 16.36], [-2.24, -1.28, 17.38], [-2.17, 3.87, 18.15], [-1.12, 4.52, 30.89], [-3.35, 4.52, 29.63], [-2.23, -1.28, 28.43], [-3.35, 4.52, 27.07], [-1.12, 4.52, 25.82], [-3.35, 4.52, 24.52], [-2.23, -1.28, 23.23], [-3.45, 4.53, 21.88], [-1.21, 4.46, 20.78], [-4.41, 5.01, 18.85], [-1.12, 0.65, 30.89], [-3.35, 0.65, 29.63], [-2.23, 2.59, 28.43], [-3.35, 0.65, 27.07], [-1.12, 0.65, 25.82], [-3.35, 0.65, 24.52], [-2.27, 2.61, 23.24], [-3.3, 0.73, 21.88], [-1.02, 0.6, 20.78], [-2.4, 1.32, 18.85], [-4.47, 2.59, 30.89], [-6.7, 2.59, 29.63], [-5.58, -3.21, 28.43], [-6.7, 2.59, 27.07], [-4.47, 2.59, 25.82], [-0.0, 6.46, 24.52], [-5.58, 4.48, 23.24], [-6.66, 2.5, 21.88], [-4.47, 2.59, 20.22], [-6.6, 1.43, 18.84], [-4.47, -1.28, 30.89], [-6.7, -1.28, 29.63], [-5.58, 0.65, 28.43], [-6.7, -1.28, 27.07], [-4.47, -1.28, 25.82], [-0.0, 2.59, 24.52], [-5.55, 0.68, 23.24], [-0.0, 2.59, 22.1], [-4.47, -1.17, 20.78], [-0.0, 2.59, 19.59]], "relaxed_positions_A": [[-4.46, -0.0, 7.51], [-2.23, 1.29, 8.24], [-4.46, 2.57, 9.03], [-6.7, 3.87, 10.0], [-2.23, 1.29, 10.91], [-4.47, 2.58, 11.82], [-4.47, 0.0, 12.75], [-2.24, 1.29, 13.67], [-4.47, 2.58, 14.57], [-4.46, 0.0, 15.51], [-2.24, 1.29, 16.36], [-4.47, 2.58, 17.34], [-4.49, -0.06, 18.18], [-6.7, 3.87, 7.51], [-4.46, 5.15, 8.24], [-6.7, -1.3, 9.03], [-2.23, 3.87, 10.0], [-4.46, 5.16, 10.91], [-6.7, -1.29, 11.82], [0.0, 0.0, 12.75], [-4.46, 5.16, 13.67], [-0.0, 2.58, 14.53], [0.0, -0.0, 15.51], [-4.46, 5.16, 16.37], [0.0, 2.58, 17.24], [-0.04, 0.05, 18.18], [-2.23, 3.87, 7.51], [-6.69, 1.29, 8.24], [-2.23, 6.44, 9.03], [-4.46, -0.0, 10.0], [-6.7, 1.29, 10.91], [-2.23, 6.45, 11.82], [-2.23, 3.87, 12.75], [-0.0, 5.16, 13.67], [-2.23, -1.29, 14.58], [-2.24, 3.87, 15.51], [-0.0, 5.16, 16.36], [-2.23, -1.29, 17.36], [-2.17, 3.88, 18.18], [-1.12, 4.52, 30.93], [-3.36, 4.52, 29.67], [-2.24, -1.28, 28.47], [-3.36, 4.52, 27.11], [-1.12, 4.52, 25.86], [-3.36, 4.52, 24.57], [-2.24, -1.28, 23.24], [-3.44, 4.49, 21.91], [-1.18, 4.46, 20.8], [-4.44, 5.0, 18.84], [-1.12, 0.65, 30.93], [-3.36, 0.65, 29.67], [-2.24, 2.59, 28.47], [-3.36, 0.65, 27.11], [-1.12, 0.65, 25.86], [-3.36, 0.65, 24.57], [-2.27, 2.61, 23.27], [-3.34, 0.73, 21.92], [-1.04, 0.63, 20.81], [-2.37, 1.35, 18.83], [-4.47, 2.58, 30.93], [-6.71, 2.59, 29.67], [-5.59, -3.22, 28.47], [-6.71, 2.59, 27.11], [-4.47, 2.59, 25.86], [-0.01, 6.45, 24.57], [-5.59, 4.48, 23.27], [-6.64, 2.53, 21.93], [-4.47, 2.58, 20.19], [-6.57, 1.38, 18.83], [-4.47, -1.29, 30.93], [-6.71, -1.28, 29.67], [-5.59, 0.65, 28.47], [-6.71, -1.28, 27.11], [-4.47, -1.28, 25.86], [-0.01, 2.59, 24.57], [-5.55, 0.68, 23.28], [-0.0, 2.59, 22.13], [-4.49, -1.2, 20.8], [-0.01, 2.59, 19.61]], "largest_force_eV_per_A": 0.021}, "notes_on_the_results": {"warnings": ["The joined cell has rearranged, moving an atom of Ni in NiSb by 1.3 Å, and another search could end elsewhere.", "Alone, the slab of NiSb has rearranged, moving an atom of Ni by 2.7 Å. Its bare levels are that slab's, and the work is measured against it.", "The joined cell is the search's own, and wasn't started again from the lower bare film, so it may not be the lowest. A lower one would have a higher work, and could have another line-up and dipole.", "The comparison with measurements had each search's own bare slabs and joined cell, so it doesn't test a work that is found this way."]}, "run_times": ["structure search with the learned potential PET-MAD and D3 (79 atoms): 181 s on 16 vCPUs (AMD EPYC).", "r²SCAN+rVV10 relaxation of a slab in our DFT code, 3 runs (39 to 79 atoms): 167 to 597 s each on 16 vCPUs (Intel Xeon).", "r²SCAN+rVV10 single point of a slab in our DFT code, 3 runs (39 to 79 atoms): 55 to 590 s each on 16 vCPUs (AMD EPYC, Intel Xeon).", "r²SCAN+rVV10 relaxation of the film that starts from the table's slab in our DFT code (40 atoms): 431 s on 16 vCPUs (Intel Xeon).", "r²SCAN+rVV10 single point of the film that starts from the table's slab in our DFT code (40 atoms): 209 s on 16 vCPUs (Intel Xeon)."]}